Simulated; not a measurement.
{"formula": "Ba2NiRuO6", "space_group": "P6_3/mmc", "property": "orbital make-up of the electronic states", "method": {"name": "r²SCAN+U (U = 2.4 eV on Ni), with Löwdin's projections of the states", "program": "our DFT code", "known_error": "In our tests on eleven compounds of Cr to Ni, VASP's U, which acts on other orbitals than our DFT code's, gave the d states 1 to 9 points more of the valence edge, in one made the lowest empty state another band's, and moved the d states' centre up by up to 0.4 eV and the anion's p down by up to 0.6 in the five where those were compared, while another choice of orbitals often changes a share by 10 to 60% of itself."}, "notes": ["Our DFT code projects the states on free atoms' orbitals, made orthogonal by Löwdin's method, and our own script averages over energy, so counts and shares are approximate.", "A shell's centre is the mean energy of the middle 80% of its filled states, over all its element's atoms, and its marks are the means around their 10% and 90% points. Its count includes its share of the bonds, so a formally empty shell has one too.", "What a shell has below the lowest energy that is counted, as in the 2s bands of N, O and F, is left out, so its count can be short.", "Energies are from the Fermi level, and states are counted down to −12 eV, or −17 for Ba 5p. A shell may have gaps between its marks, so its centre is a mean and needn't be a level. Weight in a distant band can pull a mark far out, and the centre too.", "The U lowers the filled states of the shell that it acts on and raises the empty ones, so these figures depend on its size.", "Densities of states are of both spins, and are converged to about 5%, except beside narrow peaks and in dips. Those at the Fermi level are averaged over about 0.1 eV, so beside a steep edge they take in its tail.", "The rest of the states lies in shells that aren't named, such as most elements' outer s, or in no orbital, as between the atoms. Most metals' empty p shells aren't projected on, so their neighbours' counts and shares take in part of that weight.", "The empty d shell of Ba is projected on for the shares, and not for the counts.", "The d shell of Ba is wide enough to take in part of the neighbours' states, so its weight at the Fermi level can be too high.", "These states are calculated without spin–orbit coupling, which would split Ba 5p.", "The remaining notes are on the crystal's structure and ground state.", "r²SCAN+U can choose the wrong magnetic order, or give one to a crystal that really has none."], "caution": "The crystal's structure or ground state is in some doubt; see the notes after the results.", "values": {"filled_shells": {"Ba 5p": {"electrons_per_atom": 5.9, "centre_eV": -10.75, "lower_mark_eV": -11.1, "upper_mark_eV": -9.2}, "Ni 3d": {"electrons_per_atom": 8.1, "centre_eV": -3.62, "lower_mark_eV": -5.5, "upper_mark_eV": -1.2}, "Ru 4d": {"electrons_per_atom": 5.6, "centre_eV": -4.33, "lower_mark_eV": -6.3, "upper_mark_eV": -0.2}, "O 2p": {"electrons_per_atom": 5.1, "centre_eV": -2.66, "lower_mark_eV": -5.7, "upper_mark_eV": -0.6}}, "states_at_the_fermi_level_per_eV_per_atom": 0.3, "mean_states_per_eV_per_atom_in_ranges_from_the_fermi_level": {"−1.5 to 0 eV": 0.82, "−0.3 to 0 eV": 0.72, "0 to 0.3 eV": 0.13, "0 to 1.5 eV": 0.2}, "shares_at_the_fermi_level_percent": {"O 2p": 60, "Ru 4d": 33, "Ni 3d": 2, "Ba 5d": 2, "the rest": 2}, "states_at_the_fermi_level_per_eV_per_atom_of_its_element": {"Ba 5d": 0.032, "Ni 3d": 0.073, "Ru 4d": 0.99, "O 2p": 0.3}}, "structure": {"cell": {"a": 5.696, "c": 18.943}, "sites": [["Ba", "2a", 0, 0, 0], ["Ba", "2c", "1/3", "2/3", 0.25], ["Ba", "4f", "1/3", "2/3", 0.6193], ["Ni", "4f", "1/3", "2/3", 0.058], ["Ru", "4e", 0, 0, 0.1775], ["O", "6g", 0.5, 0, 0], ["O", "6h", 0.8511, 0.7022, 0.25], ["O", "12k", 0.1643, 0.3286, 0.1257]], "relaxed_in": "r²SCAN+U (U = 2.4 eV on Ni)", "starting_structure": "a calculated one from the Materials Project"}, "ground_state": {"method": "r²SCAN+U", "program": "our DFT code", "energy_above_hull_meV_per_atom": 55, "magnetic_order": "antiferromagnetic", "kind_of_order_is_decided_in_this_method": false}, "notes_on_the_results": {"notes": ["Within 1.5 eV of the Fermi level the density of states, per eV and atom and averaged over about 0.1 eV, is highest (1.24) at −0.85 eV. It stays above half of that from −1.98 to −0.53 eV, which reaches beyond those 1.5 eV. Unaveraged, it is under 0.002, as in a gap or a very light band, from about +0.85 to +1.25 eV.", "The remaining notes are on the crystal's structure and ground state.", "Another structure of this formula, one from Alexandria in space group Fm-3m, lies 33 meV per atom below the crystal.", "The magnetic order is undecided, since the lowest states are too close to rank with confidence.", "The Ru ions lie on a symmetry axis and, by a rough count from the net moment, may have their d level partly filled, and no run started from a Jahn–Teller distortion that alternates from ion to ion. So r²SCAN+U could have missed a gap that needs such a distortion, or an order of the orbitals or charges.", "The electrons with a U may settle in several states, and this is the lowest that a search found in this cell.", "The ground state's Fermi level lies about 0.8 eV below a gap of about 0.4 eV, with 4 holes between them for every 40 atoms.", "The crystal comes out as a metal with its U, which suits insulators: a U favours moments, and an order of charges or orbitals that would open a gap can be missed.", "The ground state leaves out spin–orbit coupling, which is strong on Ru, and can change or remove the moments, and with them the order and any gap."]}, "run_times": {"this_property": ["Our DFT code, r²SCAN+U single point with density of states, 2 runs (40 atoms, 147 k-points, 676-point k-mesh for the density of states, spin-polarised): 2.1 to 5.0 min each on 16 vCPUs.", "Of these, the runs added for the analysis of the shells (methods run: r²SCAN+U) used 34 vCPU-minutes.", "Of these, the runs added for the analysis of the Fermi level (methods run: r²SCAN+U) used 80 vCPU-minutes.", "A calculation may also rest on runs that weren't added for it."]}}